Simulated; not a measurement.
{"formula": "BaSrMgAsP", "space_group": "Cmc2_1", "property": "electric field gradients and quadrupole couplings", "method": {"name": "r²SCAN+rVV10", "program": "dft", "known_error": "In our tests on 74 crystals, 83 quadrupole couplings of various elements lay typically 10% from the measured ones, and within 25% four times in five, though small ones can be far off."}, "notes": ["The gradients are for atoms at rest. Vzz is the tensor's principal value of largest size. A coupling is the size of eQVzz/h, for the isotope's tabulated quadrupole moment Q (Stone, IAEA, INDC(NDS)-0833, 2021).", "The remaining notes are on the crystal's structure and ground state.", "The gap in r²SCAN+rVV10 is typically 20 to 30% too narrow, by our tests."], "structure": {"cell": {"a": 4.392, "b": 16.249, "c": 8.208}, "sites": [["Ba", "4a", 0, 0.0529, 0], ["Sr", "4a", 0, 0.2043, 0.3456], ["Mg", "4a", 0, 0.4018, 0.1406], ["As", "4a", 0, 0.4423, 0.8102], ["P", "4a", 0, 0.1774, 0.708]], "relaxed_in": "r²SCAN+rVV10", "starting_structure": "a calculated one from the Open Quantum Materials Database"}, "values": {"sites": {"Ba": {"Vzz_1e21_V_per_m2": 11.0, "asymmetry": 0.69, "isotope": "137Ba", "quadrupole_coupling_size_MHz": 62.7, "highest_NQR_line_MHz": 33.7}, "Sr": {"Vzz_1e21_V_per_m2": 6.07, "asymmetry": 0.4, "isotope": "87Sr", "quadrupole_coupling_size_MHz": 44.8, "highest_NQR_line_MHz": 7.36}, "Mg": {"Vzz_1e21_V_per_m2": -1.02, "asymmetry": 0.76, "isotope": "25Mg", "quadrupole_coupling_size_MHz": 4.91, "highest_NQR_line_MHz": 1.35}, "As": {"Vzz_1e21_V_per_m2": 8.93, "asymmetry": 0.79, "Vzz_axis": "at 28° to its shortest bond (to Mg)", "isotope": "75As", "quadrupole_coupling_size_MHz": 67.1, "highest_NQR_line_MHz": 36.9}, "P": {"Vzz_1e21_V_per_m2": -2.2, "asymmetry": 0.56}}}, "ground_state": {"method": "r²SCAN+rVV10", "program": "dft", "energy_above_hull_meV_per_atom": 46, "magnetic_order": "none"}, "notes_on_the_results": {"notes": ["By Löwdin's projections, As's p orbital along the axis of Vzz holds 1.41 electrons, and the two across it 1.42 each on average. These counts move charge from anions to cations, so they compare only between sites with like neighbours, and to about 0.03 electron. In our tests an imbalance of under 0.2 electron followed the gradient poorly."]}, "run_times": {"this_property": ["r²SCAN+rVV10 single point with electric field gradients (10 atoms, 144 k-points): 30 s on 4 vCPUs (AMD EPYC).", "r²SCAN+rVV10 single point (10 atoms, 144 k-points): 39 s on 4 vCPUs (AMD EPYC).", "Together these used 4.6 vCPU-minutes."]}}